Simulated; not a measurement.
{"formula": "Rb3NpPu2S6", "space_group": "C2/m", "property": "relaxed structure and formation energy", "method": {"name": "r²SCAN+rVV10", "program": "dft", "known_error": "On compounds of Pa to Cm in our tests, with or without rVV10, it missed over 50 measured formation enthalpies by 0.07 to 0.08 eV per atom and 147 volumes by 2.2% on average."}, "notes": ["A learned potential took the relaxation's first steps, and DFT finished it. No distortion of lower symmetry was looked for, except any that an order of spins or orbitals brings, so the crystal may be unstable against one.", "The values with spin–orbit coupling rest on a further run, with no atom moved and the spins started along c. All the others leave it out. With Pa to Cm we haven't tested the coupling's effect on the formation energy against measurement, and it can differ much between functionals and between programs.", "The hull is built from a list of measured and predicted phases of these elements, in the same method. Most of those were relaxed by a learned potential and then loosely by DFT, which in a few left the potential's cell as it was.", "In our tests the cohesive energies of Th to Cm missed by up to 1 eV per atom.", "The density takes Pu's mass number as 244.", "A label such as Rb1 counts that element's sites, in the structure's order.", "The formation energy is relative to bcc Rb, α-Np, distorted δ-Pu (not its usual form, antiferromagnetic in r²SCAN+rVV10, unlike the real metal) and orthorhombic S₈.", "Our list of phases has no other structure of this formula, so none was compared.", "A partly filled 5f shell has several states in r²SCAN, and a calculation can end in one that is up to 0.1 eV per atom above the lowest, with another gap and another ranking of the magnetic orders.", "The moments on neptunium and plutonium are the spins alone, without the orbital moment, which opposes the spin and is usually as large or larger. The real moments on neptunium and plutonium, and their order, may be quite different, or they may vanish. With five 5f electrons plutonium's real moment is about 1 μB at most, and with six it is zero, so a larger spin here doesn't mean a larger real moment.", "Neptunium and plutonium have no stable isotopes, so this crystal is radioactive.", "r²SCAN+rVV10 can choose the wrong magnetic order, or give one to a crystal that really has none."], "caution": "Some of these results are doubtful; see the notes after them.", "structure": {"cell": {"a": 7.235, "b": 12.456, "c": 7.953, "beta": 107.68}, "sites": [["Rb", "2a", 0, 0, 0], ["Rb", "4g", 0, 0.3337, 0], ["Np", "2d", 0, 0.5, 0.5], ["Pu", "4h", 0, 0.1667, 0.5], ["S", "4i", 0.2313, 0, 0.695], ["S", "8j", 0.2317, 0.3334, 0.6963]], "relaxed_in": "r²SCAN+rVV10", "before_relaxation": {"source": "a calculated one from the Alexandria database", "space_group": "C2/m", "cell": {"a": 7.159, "b": 12.4, "c": 8.013, "beta": 107.33}, "sites": [["Rb", "2a", 0, 0, 0], ["Rb", "4g", 0, 0.3324, 0], ["Np", "2d", 0, 0.5, 0.5], ["Pu", "4h", 0, 0.1666, 0.5], ["S", "4i", 0.2342, 0, 0.6899], ["S", "8j", 0.2277, 0.3354, 0.6896]]}}, "values": {"formation_energy_eV_per_atom": -1.949, "energy_above_hull_meV_per_atom": 0, "cohesive_energy_eV_per_atom": 4.72, "band_gap_eV": 0.53, "gap_is_direct": true, "least_direct_gap_eV": 0.53, "density_g_per_cm3": 5.71, "volume_Å3_per_atom": 28.45, "magnetic_order": "ferromagnetic", "kind_of_order_is_decided_in_this_method": false, "net_moment_μB_per_formula_unit": 14.0, "formation_energy_with_spin_orbit_eV_per_atom": -1.921, "band_gap_with_spin_orbit_eV": 0.51, "dimensions_of_bonding": 3, "is_polar": false, "nearest_neighbours_Å": {"Np–S": 2.82, "Pu–S": 2.82, "Rb–S": 3.33}, "neighbours": {"Rb1": "6 S (4 at 3.33 and 2 at 3.34 Å) [RbS₆ octahedron, angles 77 to 103°]", "Rb2": "6 S at 3.33 Å [RbS₆ octahedron, angles 77 to 103°]", "Np": "6 S (4 at 2.82 and 2 at 2.83 Å) [NpS₆ octahedron, angles 85 to 95°]", "Pu": "6 S (4 at 2.82 and 2 at 2.84 Å) [PuS₆ octahedron, angles 85 to 95°]", "S1": "2 Pu at 2.82 Å, 1 Np at 2.83 Å and 3 Rb (2 at 3.33 and 1 at 3.34 Å)", "S2": "2 Pu at 2.82 and 2.84 Å, 1 Np at 2.82 Å and 3 Rb at 3.33 Å"}, "lowest_mixture_of_other_formulas": [{"formula": "Rb2NpPuS4", "space_group": "P2/m", "share_of_atoms": 0.667, "formation_energy_eV_per_atom": -1.945, "structure_is_from": "Alexandria"}, {"formula": "RbPuS2", "space_group": "R-3m", "share_of_atoms": 0.333, "formation_energy_eV_per_atom": -1.953, "structure_is_by_analogy": true}], "energy_above_that_mixture_meV_per_atom": -1}, "notes_on_the_results": {"notes": ["Through its 6 S, Np shares edges with 6 Pu. Through its 6 S, Pu shares edges with 3 Np and 3 Pu. That count leaves out Rb.", "The relaxed crystal is itself among the listed phases, one from Alexandria.", "The magnetic order is undecided, since an order that lay near or below parallel spins in rougher runs has no final run on this structure.", "The band gap is direct, at Γ. Both edges of the gap belong to the majority spin. r²SCAN puts the filled 5f levels of neptunium and plutonium too high and the empty ones too low, so the real gap may be much wider than r²SCAN's.", "Spin–orbit coupling changes the gap by at most a third, and on average narrows the direct gaps by under a third of the least one, so the bands are taken not to be inverted by it."]}, "run_times": {"relaxation_and_ground_state": ["The learned potential PET-OMat, first guess at the structure, which DFT may not use (12 atoms): 11 s on 4 vCPUs (AMD EPYC).", "r²SCAN+rVV10 single point (12 atoms, 30 k-points, spin-polarised): 11 min on 4 vCPUs (Intel Xeon).", "r²SCAN+rVV10 single point, 27 runs (spin-polarised): from 36 s (12 atoms, 100 k-points, light settings) to 32 min (24 atoms, 90 k-points) on 16 vCPUs, summing to 3.4 h.", "r²SCAN+rVV10 single point, 4 runs (24 atoms, spin-polarised): from 13 min (72 k-points) to 37 min (90 k-points) on 32 vCPUs (Intel Xeon), summing to 1.7 h.", "r²SCAN+rVV10 relaxation, with its SCF unconverged, 7 runs (spin-polarised): from 77 s (12 atoms, 63 k-points) to 34 min (24 atoms, 90 k-points) on 16 vCPUs, summing to 68 min.", "r²SCAN+rVV10 relaxation, 2 runs (12 atoms, 63 k-points, spin-polarised): 8.2 min (4 steps) and 11 min (6 steps) on 16 vCPUs (Intel Xeon).", "r²SCAN+rVV10 relaxation, 7 runs (spin-polarised): from 4.7 min (12 atoms, 5×5×5 k-mesh, 2 steps) to 59 min (24 atoms, 90 k-points, 4 steps) on 32 vCPUs (Intel Xeon), summing to 3.7 h.", "r²SCAN+rVV10 single point, with its SCF unconverged, 2 runs (24 atoms, 90 k-points, spin-polarised): 5.7 to 26 min each on 16 vCPUs.", "r²SCAN+rVV10 single point with band energies, 3 runs (12 atoms, spin-polarised): from 5.5 min (48 k-points, bands at 15 k-points) to 16 min (120 k-points, bands at 196 k-points) on 16 vCPUs, summing to 29 min.", "r²SCAN+rVV10+SOC single point with band energies, 2 runs (12 atoms, 48 k-points): 30 min (bands at 15 k-points) and 57 min (with a search for the band edges over many further k-points) on 16 vCPUs (Intel Xeon).", "Together these used 290 vCPU-hours."]}}